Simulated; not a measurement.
{"formula": "Cu2ZnSnS4", "space_group": "I-42m", "property": "surface energy and band edges", "of": {"face": "(1 1 0)", "terminations": ["ZnSnS2, with Cu2S2 at 1.91 Å beneath it as cut", "Cu2S2, with ZnSnS2 at 1.91 Å beneath it as cut"]}, "method": {"name": "r²SCAN on a slab, with HSE06 for the band edges that are marked so", "program": "dft", "known_error": "In our tests on ten faces, ionisation energies were on average 0.4 eV off in HSE06 and 0.8 in r²SCAN, and up to 1.1 and 1.7 too low (MgO), and seven faces' affinities 0.3 and 0.4 eV off on average, and up to 0.9 and 1.2; the surface energy is untested."}, "notes": ["The band edges given are the crystal's own.", "The surface stress is rough: in our test on one face of a metal, it went from 0.8 to 1.9 N/m with the mesh and the thickness.", "The cut breaks 4.8 Cu–S (2.30 Å), 2.4 Sn–S (2.44 Å) and 2.4 Zn–S (2.35 Å) bonds per nm², for the two new faces together.", "The slab's two sides differ, so its energy and stress are their means, and any pair of numbers is in the order of the terminations.", "The slab is bare and stoichiometric. A learned potential (PET-OMat) chose its cut and starting positions, from which r²SCAN relaxed it, with its middle held. A reconstruction may have been missed.", "The remaining notes are on the crystal's structure and ground state.", "The ground state's two gaps alone don't show whether spin–orbit coupling has inverted the bands.", "r²SCAN puts Cu's and Ag's filled d levels too high, so such a compound's gap is typically 0.6 to 1.1 eV too narrow, and can close."], "caution": "Some of these results are doubtful; see the notes after them.", "values": {"mean_surface_energy_J_per_m2": 0.55, "ionisation_energy_eV": [5.36, 5.69], "electron_affinity_eV": [5.02, 5.36], "ionisation_energy_hse06_eV": [5.68, 6.31], "electron_affinity_hse06_eV": [4.52, 5.15], "work_function_eV": [5.4, 5.74], "mean_tensile_surface_stress_averaged_over_directions_N_per_m": 0.5, "outer_atoms_move_out_from_slab_middle_A": [{"Zn": -0.41, "S": 0.04, "Sn": 0.33}, {"S": {"least": 0.02, "greatest": 0.15}, "Cu": -0.49}]}, "measured": ["Measured on Cu2ZnSnS4 (I-4): ionisation energy 5.28 eV (single crystal, XPS).", "Measured on Cu2ZnSnS4 (I-4): work function 4.68 eV (single crystal, slight residual surface contamination, XPS)."], "structure": {"cell": {"a": 5.404, "c": 10.855}, "sites": [["Cu", "4d", 0, 0.5, 0.25], ["Zn", "2a", 0, 0, 0], ["Sn", "2b", 0, 0, 0.5], ["S", "8i", 0.2424, 0.2424, 0.1328]], "relaxed_in": "r²SCAN", "starting_structure": "a calculated one from the Materials Project", "slab": {"atoms": 40, "thickness_A": 19.1, "surface_cell": {"a": 6.64, "b": 6.64, "gamma": 109.7}}}, "ground_state": {"method": "r²SCAN", "program": "dft", "energy_above_hull_meV_per_atom": 5, "magnetic_order": "none"}, "notes_on_the_results": {"notes": ["The slab has no gap, because its faces have states of their own or charge passes between them. Moments or a larger reconstruction could open a gap and lower the energy.", "HSE06 was run on a mesh that is coarse for a slab with no gap, so its band edges are less sure.", "The values leave out spin–orbit coupling, which takes the crystal's gap from 0.33 to 0.32 eV, and can move both band edges. If it inverts the bands, the real face may have states that cross the gap."]}, "run_times": {"this_property": ["The learned potential PET-OMat, first guess at the structure, which DFT may not use (8 atoms): 8 s on 4 vCPUs (Intel Xeon).", "The learned potential PET-OMat, screening and relaxations of candidate slabs, 4 runs (at most 128 atoms): from 41 s (1 face) to 5.7 min (13 faces) on 16 vCPUs, summing to 8.7 min.", "r²SCAN relaxation in a fixed cell, 9 runs (cell with vacuum): from 18 s (24 atoms, 25 k-points, 5 steps) to 2.8 min (80 atoms, 12 k-points, 6 steps) on 16 vCPUs (AMD EPYC), summing to 9.2 min.", "r²SCAN single point, 10 runs: from 14 s (8 atoms, 252 k-points) to 2.3 min (8 atoms, 1,512 k-points) on 4 vCPUs (AMD EPYC), summing to 7.6 min.", "r²SCAN single point, 16 runs: from 18 s (48 atoms, 6 k-points, cell with vacuum) to 5.3 min (80 atoms, 54 k-points, cell with vacuum) on 16 vCPUs, summing to 23 min.", "r²SCAN single point with band energies, 3 runs (cell with vacuum): from 37 s (32 atoms, 36 k-points, bands at 28 k-points) to 3.2 min (80 atoms, 18 k-points, bands at 18 k-points) on 16 vCPUs (AMD EPYC), summing to 6.8 min.", "r²SCAN single point with band energies, 2 runs (8 atoms, bands at 1 k-point): 7 s (5×5×5 k-mesh) and 7 s (147 k-points) on 4 vCPUs (AMD EPYC).", "HSE06 single point with band energies (8 atoms, 5×5×5 k-mesh, bands at 1 k-point): 29 s on 16 vCPUs (AMD EPYC).", "HSE06 single point, 4 runs (cell with vacuum): from 3.0 min (24 atoms, 9 k-points) to 1.8 h (48 atoms, 6 k-points) on 16 vCPUs (AMD EPYC), summing to 2.5 h.", "Together these used 54 vCPU-hours.", "These runs were for 5 cuts of its faces together."]}}